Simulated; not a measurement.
{"film": "amorphous In–Ga–Zn oxide (In:Ga:Zn = 4:2:3)", "defect": "one H in an oxygen vacancy", "method": "Plane-wave PAW DFT in VASP 6.6.1, with the potentials In_d, Ga_d_GW, Zn, O and H, at 450 eV, in a periodic amorphous cell of about 72 metal atoms, made self-consistent at the one k-point (¼, ¼, ¼). Each run begins with a rough one in PBEsol, which in a charged cell gives a BRMIX warning, as it starts from neutral atoms. Every run is a single point at a structure that r²SCAN relaxed in our DFT code, in a cell that a learned potential had quenched. A defect's structure is a minimum from a search about one site. It needn't be the lowest there, nor its charge the stable one. The cell has one defect for about 100 O, and a uniform background cancels any charge. Its O are matched to the perfect film's by the least movement, which also names any vacant site, and a distance from the defect is from the nearest of that site and its H. r²SCAN and LAK are meta-GGAs, and HSE06 is a screened hybrid. A hyperfine coupling, as ESR or ENDOR sees it, is between the cell's one unpaired electron and a nucleus, with the atoms at rest, scalar relativity and no spin–orbit coupling. It has an isotropic (Fermi contact) part and a dipolar one, and its principal values include both. The core's polarisation is included for O, and left out for the metals. The nuclear g-factors are 5.586 for ¹H, −0.758 for ¹⁷O, 1.231 for ¹¹⁵In, 1.344 for ⁶⁹Ga and 0.350 for ⁶⁷Zn, from PySCF's table. An atom's spin is that within its own sphere, so the atoms' spins add up to less than one, and H's small sphere holds only about 37% of a neutral H atom's. The spread is the share of the atoms over which the spin lies, by the participation ratio of their spins' sizes. The pattern's standard deviation is that in field of all the ESR lines together, resolved splittings included, from the couplings of all the cell's In, Ga and H, taken as those isotopes, over all directions, at a g of 2 and in a much greater field. It isn't one line's width, and where one nucleus gives most of it, ESR may see separate lines. In, Ga and Zn count as bonded to O within 2.65, 2.35 and 2.5 Å, and to H within 2.45, 2.2 and 2.25, and H to O within 1.3.", "film's_making": "The film is modelled by 6 cubic, periodic and stoichiometric cells of 168 atoms, with no surface and no hydrogen of their own. A learned potential cooled each from a melt, at 10 K/ps from 1,900 to 700 K, at no pressure. 2 more of this film's cells were dropped for beginning to crystallise. r²SCAN relaxed the cells to zero pressure, though a cube keeps a shear stress of about 1 GPa, and aged them: it put a vacancy (neutral, and +2) or a proton at each O, or a hydride beside each metal atom, relaxed, undid that and relaxed again, and kept any form that was over 0.04 eV lower with no O–O or metal–metal bond. A wider search can still find lower ones. A sputtered or ALD film isn't made so, and its structure may differ.", "known_errors": "Such a form is almost never the stable one, and many sites have none. Of about 2,100, 99% lay over the mean of the two neighbouring charges in HSE06, and a neutral H atom by 1.7 to 3.2 eV. In eight small radicals in r²SCAN, each element's largest principal values were on average within 3% of those of PySCF with all electrons. In another, whose spin lies in a p orbital of O, r²SCAN's isotropic part there was 50% too large, and HSE06's 4%. At a Zn with spin in its d shell, the core's term that is left out can exceed the isotropic coupling. In six defects' cells in r²SCAN, four k-points moved the largest isotropic coupling by at most 3%, though in three the gap closed, so a larger cell, which wasn't tried, might not hold the electron so. LAK's and HSE06's values are at r²SCAN's structure, and would differ at their own. No second code has repeated a film.", "lab_check": "Against the largest principal values at ten nuclei, of interstitial Zn in ZnSe, H in CaF₂, muonium in MgO and the radicals ZnH, GaO and InO, HSE06's median miss was 5%, with eight within 30%, which passes our bars of 15% and three quarters. r²SCAN's was 5%, and LAK's 6%. But the only Ga and In among them, in GaO and InO, were 46 and 68% too small in HSE06, 30 and 44% in r²SCAN, and 10 and 12% in LAK. We found no measured coupling of a vacancy, or in a film.", "series": "Hyperfine couplings: single H atoms in oxygen vacancies in amorphous In–Ga–Zn oxide (In:Ga:Zn = 4:2:3)", "cell": {"name": "cell 3, site 149, from a later search", "atoms_with_no_defect": "In32 Ga16 Zn24 O96", "side_Å": 13.0, "film's_density_g/cm³": 6.04}, "charge": "0", "hydrogen_is": "H on metal", "metals_about_the_vacant_site_in_the_perfect_film": "InGaZn2", "atoms_within_4_Å_of_the_defect_or_described_below,_by_their_numbers_in_this_cell,_xyz_in_Å": "the vacant site: -1.21 0.21 -0.12; H 167: 0.00 0.00 0.00; Zn 69: 0.01 -0.63 -1.56; Zn 60: -0.52 0.85 1.38; Ga 44: -3.10 0.58 -0.40; O 96: -1.33 -2.14 -1.04; In 14: -1.84 -2.04 1.01; O 92: 1.25 1.72 1.65; O 121: -3.07 -0.18 -2.07; O 164: -3.64 -0.66 0.93; O 83: -1.35 -0.53 2.56; O 103: -1.67 2.38 1.77; O 137: 2.96 -0.75 0.29; O 165: 0.10 0.62 -3.00; O 135: 1.36 -1.95 -2.02; O 108: 0.06 -2.92 1.29; In 5: 1.92 -2.10 1.58; Zn 55: -1.62 1.53 -3.14; In 19: 3.01 1.37 0.53; O 77: -3.97 2.22 -0.29; In 21: -2.23 3.66 0.08; O 158: -1.11 3.27 -2.05; In 8: 0.31 -3.58 -0.93; Zn 64: -3.31 -0.28 2.92; O 146: 1.68 -0.86 3.29; In 30: -3.03 -2.36 -2.35; O 140: 2.55 2.98 -0.66; In 28: -4.22 0.34 -3.84; In 10: -5.19 2.79 -2.05", "about_this_form": ["In r²SCAN this form's highest filled level lies over the conduction edge or within 0.3 eV of it, so in a larger cell the band may take its electrons.", "The perfect film here is a lower form of the cell, to which the search for this defect led."], "electrons": "one more than O²⁻, OH⁻, H⁻ and H₂ need", "spin's_spread": {"r²SCAN": 0.049, "LAK": 0.04, "HSE06": 0.039}, "atom_with_the_most_spin_in_its_sphere": {"r²SCAN": "Ga 44", "LAK": "Ga 44", "HSE06": "Ga 44"}, "nuclei,_which_are_any_H_and_the_atoms_with_the_most_spin_or_contact_density": [{"nucleus": "¹H of atom 167", "neighbours_(and_how_many_O_each_metal_has)": "Zn at 1.68 Å (3 O), Zn at 1.70 Å (3 O); nearest O at 2.69 and 2.73 Å", "spin_in_s,_p_and_d": {"r²SCAN": "0.025 0.000 0.000", "LAK": "0.025 0.000 0.000", "HSE06": "0.023 0.000 0.000"}, "isotropic_coupling_MHz": {"r²SCAN": 100, "LAK": 100, "HSE06": 91}, "principal_values_MHz": {"r²SCAN": [98, 99, 104], "LAK": [97, 98, 104], "HSE06": [88, 89, 96]}}, {"nucleus": "⁶⁹Ga of atom 44", "neighbours": "O at 1.84, 1.86 and 1.90 Å; nearest metal Zn at 3.14 Å", "from_the_defect_Å": 1.94, "in_the_perfect_film": "O at 1.82, 1.86, 1.88 and 1.90 Å; nearest metal In at 3.02 Å", "moved_from_there_Å": 0.12, "spin_in_s,_p_and_d": {"r²SCAN": "0.115 0.084 0.007", "LAK": "0.126 0.092 0.006", "HSE06": "0.125 0.089 0.010"}, "isotropic_coupling_MHz": {"r²SCAN": 2290, "LAK": 2515, "HSE06": 2465}, "principal_values_MHz": {"r²SCAN": [2235, 2236, 2400], "LAK": [2450, 2451, 2645], "HSE06": [2405, 2406, 2585]}}, {"nucleus": "¹⁷O of atom 77", "neighbours_(and_how_many_O_each_metal_has)": "Ga at 1.86 Å (3 O), Zn at 2.04 Å (4 O), In at 2.21 Å (5 O), In at 2.29 Å (6 O)", "from_the_defect_Å": 3.42, "in_the_perfect_film": "Ga at 1.86 Å (4 O), Zn at 2.11 Å (4 O), In at 2.23 Å (6 O), In at 2.27 Å (5 O)", "moved_from_there_Å": 0.18, "spin_in_s,_p_and_d": {"r²SCAN": "0.010 0.037 0.000", "LAK": "0.010 0.042 0.000", "HSE06": "0.011 0.038 0.000"}, "isotropic_coupling_MHz": {"r²SCAN": -94, "LAK": -94, "HSE06": -103}, "principal_values_MHz": {"r²SCAN": [-87, -87, -110], "LAK": [-85, -86, -109], "HSE06": [-94, -95, -120]}}, {"nucleus": "¹⁷O of atom 121", "neighbours_(and_how_many_O_each_metal_has)": "Ga at 1.84 Å (3 O), In at 2.17 Å (6 O), In at 2.19 Å (6 O), Zn at 2.49 Å (5 O)", "from_the_defect_Å": 2.72, "in_the_perfect_film": "Ga at 1.82 Å (4 O), In at 2.13 Å (6 O), In at 2.17 Å (6 O)", "moved_from_there_Å": 0.14, "spin_in_s,_p_and_d": {"r²SCAN": "0.008 0.035 0.000", "LAK": "0.008 0.040 0.000", "HSE06": "0.009 0.036 0.000"}, "isotropic_coupling_MHz": {"r²SCAN": -72.8, "LAK": -74.1, "HSE06": -79.4}, "principal_values_MHz": {"r²SCAN": [-65.3, -65.5, -87.4], "LAK": [-66.1, -66.5, -89.9], "HSE06": [-71.3, -71.5, -95.5]}}, {"nucleus": "⁶⁷Zn of atom 69", "neighbours": "O at 1.91, 1.95 and 2.09 Å; H at 1.68 Å; nearest metal In at 3.03 Å", "from_the_defect_Å": 1.68, "in_the_perfect_film": "O at 1.92, 2.00, 2.04 and 2.06 Å; nearest metal In at 3.05 Å", "moved_from_there_Å": 0.3, "spin_in_s,_p_and_d": {"r²SCAN": "0.001 0.007 0.005", "LAK": "0.002 0.007 0.005", "HSE06": "0.002 0.007 0.004"}, "isotropic_coupling_MHz": {"r²SCAN": 5.5, "LAK": 7.3, "HSE06": 6.7}, "principal_values_MHz": {"r²SCAN": [3.3, 4.3, 8.9], "LAK": [5.1, 6.1, 10.8], "HSE06": [4.6, 5.6, 9.8]}}, {"nucleus": "¹¹⁵In of atom 28", "neighbours": "O at 2.17, 2.17, 2.17, 2.21, 2.22 and 2.35 Å; nearest metal Zn at 2.94 Å", "from_the_defect_Å": 4.78, "in_the_perfect_film": "O at 2.13, 2.17, 2.18, 2.20, 2.23 and 2.37 Å; nearest metal Zn at 3.00 Å", "moved_from_there_Å": 0.04, "spin_in_s,_p_and_d": {"r²SCAN": "0.008 0.001 0.000", "LAK": "0.007 0.002 0.000", "HSE06": "0.008 0.002 0.001"}, "isotropic_coupling_MHz": {"r²SCAN": 246, "LAK": 198, "HSE06": 213}, "principal_values_MHz": {"r²SCAN": [243, 244, 250], "LAK": [195, 196, 203], "HSE06": [211, 211, 219]}}, {"nucleus": "¹¹⁵In of atom 10", "neighbours": "O at 2.09, 2.10, 2.11, 2.13 and 2.21 Å; nearest metal Zn at 2.97 Å", "from_the_defect_Å": 5.12, "in_the_perfect_film": "O at 2.07, 2.09, 2.09, 2.14 and 2.27 Å; nearest metal Zn at 2.98 Å", "moved_from_there_Å": 0.07, "spin_in_s,_p_and_d": {"r²SCAN": "0.008 0.002 0.000", "LAK": "0.006 0.001 0.000", "HSE06": "0.007 0.002 0.001"}, "isotropic_coupling_MHz": {"r²SCAN": 244, "LAK": 191, "HSE06": 204}, "principal_values_MHz": {"r²SCAN": [242, 243, 248], "LAK": [188, 189, 195], "HSE06": [202, 202, 209]}}, {"nucleus": "¹¹⁵In of atom 21", "neighbours": "O at 2.13, 2.17, 2.19, 2.29, 2.35 and 2.44 Å; nearest metal Zn at 3.07 Å", "from_the_defect_Å": 3.6, "in_the_perfect_film": "O at 2.12, 2.15, 2.20, 2.23, 2.32 and 2.50 Å; nearest metal Zn at 3.04 Å", "moved_from_there_Å": 0.06, "spin_in_s,_p_and_d": {"r²SCAN": "0.007 0.000 0.000", "LAK": "0.005 -0.001 0.000", "HSE06": "0.007 0.001 0.000"}, "isotropic_coupling_MHz": {"r²SCAN": 222, "LAK": 157, "HSE06": 207}, "principal_values_MHz": {"r²SCAN": [220, 220, 227], "LAK": [154, 155, 162], "HSE06": [204, 204, 214]}}], "ESR_pattern's_standard_deviation_mT": {"whole": {"r²SCAN": 103.0, "LAK": 106.6, "HSE06": 106.4}, "without_the_nucleus_that_adds_most": {"r²SCAN": 47.2, "LAK": 35.6, "HSE06": 40.2}}, "run_times": ["r²SCAN single point with spin, and hyperfine couplings, in VASP (168 atoms): 2,269 s on 16 vCPUs (AMD EPYC).", "LAK single point with spin, and hyperfine couplings, in VASP (168 atoms): 1,579 s on 16 vCPUs (Intel Xeon).", "HSE06 single point with spin, and hyperfine couplings, in VASP (168 atoms): 2,488 s on 32 vCPUs (Intel Xeon)."]}